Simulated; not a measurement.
{"material": "amorphous Ta₅₅Ba₁₉Ge₁₅Si₁₁ oxide", "family": "optical oxide films and glasses", "design": {"base": "Ta", "second": "Ge", "second_percent": 15, "third": "Ba", "third_percent": 19, "fourth": "Si", "fourth_percent": 11}, "nominal_atomic_percent": {"Ba": 6.16, "Ge": 4.86, "O": 67.59, "Si": 3.57, "Ta": 17.83}, "method": "One cell of this glass, which learned potentials quenched from the melt and DFT then relaxed. One cell's values scatter about the glass's. Springs kept the hot anions from pairing. So fast a quench leaves more disorder than a real glass has, and the composition may really crystallise or unmix. VASP then calculated the cells in r²SCAN+rVV10 at one k-point, without spin. A learned potential proposes how the ions follow a strain or a field, and directions in which it slides are pinned. That can leave one cell's modulus a fifth too high. The moduli are Voigt's averages, an upper bound. Neighbours are counted within 1.32 times the cation's usual distance to its three nearest anions, and their means are over the cations. The mean bond length averages each kind of bond's median. The formation energy is from the elements' crystals and molecules, with no correction. The electrons' responses are plain r²SCAN's. The spectrum is of independent electrons on a finer mesh, with the empty bands raised by HSE06's shift. Tauc's line is fitted where α is 30,000 to 200,000 per cm, and no gap is given where it ends well below the cells' lowest transitions. The index is at 633 nm, from ε∞ in a finite field, with that spectrum's dispersion.", "check_against_measurements": {"summary": "Against measurements on dense films and bulk glasses of oxides and oxynitrides, this method's mean error, and its root-mean-square error in a change, were: density 1% low and 5% (45 cases); Young's modulus 18% low and 21% (29 cases); index 1% high and 3% (34 cases); dielectric constant κ 3% low and 37% (76 cases); Tauc gap 13% low and 23% (31 cases, and 1 with no value). Over amorphous materials of all sorts, they were 1% high and 2% for 50 bond lengths, and 1% high and 13% for 53 coordination numbers. No formation energy or thermal conductivity was compared.", "properties": {"density": {"bar": "met", "least_change_taken_as_resolved": "12%"}, "Young's modulus": {"bar": "missed, with an error in a change of 21% (23% among films), against a bar of 11% and 64% for predicting no change", "least_change_taken_as_resolved": "26%"}, "refractive index": {"bar": "missed, with an error in a change of 4.1% among films, against a bar of 3.5% and 19% for predicting no change", "least_change_taken_as_resolved": "7%"}, "dielectric constant κ": {"bar": "missed, with an error in a change of 37% (45% among films), against a bar of 15% and 90% for predicting no change", "least_change_taken_as_resolved": "57%"}, "Tauc gap": {"bar": "missed, with an error in a change of 23%, against a bar of 9% and 39% for predicting no change", "least_change_taken_as_resolved": "26%"}, "mean bond length": {"bar": "missed, with an error in a change of 2.7% among films, against a bar of 2% and 22% for predicting no change", "least_change_taken_as_resolved": "4%"}, "mean coordination number": {"bar": "missed, with an error in a change of 13% (15% among films), against a bar of 10% and 69% for predicting no change", "least_change_taken_as_resolved": "17%"}}}, "atoms_in_the_cell": {"Ba": 6, "Ge": 5, "O": 69, "Si": 4, "Ta": 18}, "density_g_per_cm3": 6.066, "youngs_modulus_gpa": 81.898, "mean_coordination": 5.727, "mean_bond_length_angstrom": 2.134, "formation_energy_ev_per_atom": -2.922, "static_dielectric_constant": 13.461, "refractive_index": 1.9, "tauc_gap_ev": 5.048, "bulk_modulus_gpa": 60.021, "shear_modulus_gpa": 32.178, "electronic_dielectric_constant": 3.495, "hse06_gap_between_levels_at_gamma_ev": 4.521, "failures": [], "structure_from_the_learned_potential": {"cubic_cell_side_angstrom": 11.626, "positions_angstrom": {"Ba": [[1.365, 8.159, 6.69], [4.701, 9.264, 11.017], [9.098, 7.586, 7.65], [9.067, 3.413, 8.843], [7.14, 10.068, 3.731], [8.949, 5.959, 3.923]], "Ge": [[8.144, 9.996, 10.195], [6.35, 3.469, 11.581], [2.422, 6.22, 9.892], [1.896, 0.06, 4.033], [2.101, 0.072, 1.024]], "O": [[4.926, 1.759, 6.309], [0.853, 10.608, 4.855], [1.454, 6.191, 2.721], [9.764, 11.49, 3.844], [4.477, 0.287, 9.894], [8.727, 0.648, 6.872], [10.727, 9.477, 2.458], [0.064, 3.839, 7.867], [4.988, 5.2, 2.376], [1.946, 8.966, 2.425], [2.488, 10.261, 9.748], [10.65, 10.13, 6.527], [9.113, 7.215, 11.241], [1.388, 6.0, 8.518], [9.519, 10.117, 11.327], [6.823, 11.073, 10.693], [11.402, 10.822, 9.422], [3.45, 10.608, 1.247], [2.35, 3.174, 9.695], [3.262, 4.488, 4.632], [6.383, 8.022, 7.115], [7.492, 0.789, 2.228], [11.294, 6.315, 6.646], [9.429, 0.804, 9.625], [5.336, 8.978, 2.007], [2.239, 1.569, 4.83], [2.372, 0.801, 8.256], [8.201, 5.377, 6.434], [4.044, 5.938, 9.216], [4.653, 3.803, 11.337], [8.966, 2.802, 3.227], [7.424, 4.605, 10.838], [6.521, 0.75, 8.42], [10.391, 6.958, 1.999], [6.54, 2.017, 10.653], [2.375, 7.873, 10.455], [3.822, 7.237, 2.969], [6.692, 7.245, 3.771], [2.643, 3.904, 1.798], [0.082, 8.374, 9.029], [6.728, 6.317, 9.132], [2.13, 5.233, 11.289], [5.554, 7.007, 0.112], [4.036, 10.442, 7.69], [4.538, 8.995, 4.814], [8.792, 10.083, 8.592], [6.867, 4.077, 4.544], [7.191, 8.53, 10.309], [8.085, 8.805, 1.714], [0.171, 8.4, 0.365], [5.559, 5.046, 6.699], [3.958, 7.771, 7.318], [7.23, 2.964, 6.916], [9.159, 8.793, 4.801], [0.785, 11.052, 0.031], [11.42, 1.206, 7.596], [0.193, 1.959, 10.125], [3.478, 10.973, 3.856], [7.085, 1.2, 4.673], [2.628, 1.592, 0.321], [2.502, 3.099, 6.96], [0.106, 8.085, 4.298], [4.821, 2.448, 3.735], [10.193, 1.159, 0.89], [10.252, 5.624, 8.983], [6.674, 3.217, 1.611], [7.433, 6.143, 1.41], [6.31, 10.727, 6.243], [1.236, 0.521, 2.484]], "Si": [[7.005, 4.385, 6.16], [6.072, 0.669, 9.932], [3.315, 11.323, 8.863], [11.507, 5.484, 8.005]], "Ta": [[9.251, 1.151, 2.533], [3.176, 5.279, 2.949], [10.881, 0.54, 10.778], [0.888, 9.221, 10.372], [1.246, 2.389, 8.304], [5.316, 6.472, 7.92], [0.45, 7.755, 2.46], [6.615, 2.559, 3.389], [5.073, 9.287, 6.56], [7.298, 6.6, 11.097], [10.63, 9.804, 4.428], [6.849, 1.021, 6.574], [5.839, 6.928, 2.217], [2.862, 3.432, 11.508], [9.659, 8.503, 0.933], [10.159, 11.4, 7.821], [3.56, 2.695, 5.459], [3.709, 9.297, 2.929]]}}, "structure_relaxed_by_dft": {"cubic_cell_side_angstrom": 11.572, "positions_angstrom": {"Ba": [[1.346, 8.163, 6.667], [4.687, 9.184, 10.915], [9.043, 7.573, 7.604], [9.025, 3.389, 8.775], [7.108, 10.056, 3.68], [8.96, 5.885, 3.943]], "Ge": [[8.11, 9.961, 10.162], [6.339, 3.467, 11.506], [2.407, 6.191, 9.844], [1.9, 0.07, 4.034], [2.078, 0.07, 1.021]], "O": [[4.894, 1.705, 6.276], [0.859, 10.561, 4.869], [1.454, 6.163, 2.716], [9.727, 11.454, 3.86], [4.448, 0.305, 9.877], [8.69, 0.629, 6.801], [10.645, 9.45, 2.453], [0.042, 3.828, 7.788], [5.001, 5.168, 2.36], [1.887, 8.994, 2.551], [2.454, 10.235, 9.709], [10.617, 10.035, 6.524], [9.126, 7.195, 11.166], [1.383, 5.968, 8.464], [9.49, 10.105, 11.292], [6.781, 11.016, 10.692], [11.335, 10.764, 9.376], [3.408, 10.515, 1.213], [2.322, 3.201, 9.641], [3.261, 4.501, 4.628], [6.348, 7.955, 7.085], [7.483, 0.815, 2.209], [11.226, 6.298, 6.59], [9.369, 0.799, 9.562], [5.336, 8.943, 1.976], [2.19, 1.596, 4.831], [2.375, 0.808, 8.18], [8.132, 5.343, 6.44], [4.034, 5.907, 9.201], [4.643, 3.808, 11.271], [8.934, 2.828, 3.255], [7.453, 4.568, 10.771], [6.503, 0.675, 8.385], [10.321, 6.927, 2.004], [6.537, 2.025, 10.565], [2.368, 7.853, 10.403], [3.809, 7.212, 2.86], [6.686, 7.197, 3.77], [2.632, 3.857, 1.802], [0.045, 8.305, 9.0], [6.717, 6.249, 9.078], [2.112, 5.229, 11.266], [5.56, 6.96, 0.091], [4.061, 10.379, 7.697], [4.475, 8.919, 4.771], [8.736, 10.043, 8.551], [6.835, 4.056, 4.521], [7.175, 8.48, 10.231], [7.991, 8.736, 1.664], [0.192, 8.361, 0.399], [5.48, 4.949, 6.66], [3.923, 7.712, 7.285], [7.185, 2.914, 6.884], [9.069, 8.779, 4.809], [0.748, 10.997, 0.045], [11.364, 1.203, 7.552], [0.195, 1.959, 10.072], [3.499, 10.965, 3.832], [7.037, 1.181, 4.633], [2.636, 1.566, 0.296], [2.511, 3.134, 6.946], [0.05, 8.038, 4.295], [4.774, 2.428, 3.712], [10.156, 1.215, 0.884], [10.193, 5.606, 8.938], [6.667, 3.201, 1.584], [7.442, 6.084, 1.389], [6.285, 10.642, 6.178], [1.226, 0.54, 2.486]], "Si": [[6.949, 4.339, 6.139], [6.048, 0.659, 9.899], [3.303, 11.284, 8.829], [11.444, 5.47, 7.952]], "Ta": [[9.243, 1.185, 2.546], [3.185, 5.251, 2.926], [10.812, 0.545, 10.744], [0.867, 9.181, 10.323], [1.237, 2.394, 8.256], [5.295, 6.402, 7.873], [0.444, 7.718, 2.456], [6.575, 2.544, 3.36], [5.038, 9.213, 6.522], [7.314, 6.56, 11.025], [10.566, 9.763, 4.444], [6.795, 0.979, 6.535], [5.858, 6.909, 2.189], [2.848, 3.423, 11.46], [9.613, 8.475, 0.948], [10.102, 11.349, 7.782], [3.546, 2.7, 5.444], [3.7, 9.265, 2.9]]}}, "run_times": ["melt and quench on the learned potential PET-MAD-S 1.6 (with VASP's single points, to correct its pressure), 6 runs (99 to 102 atoms): 7,231 to 9,898 s each on 4 vCPUs (AMD EPYC).", "r²SCAN+rVV10 relaxation in VASP, 6 runs (99 to 102 atoms): 1,099 to 3,183 s each on 16 vCPUs (AMD EPYC).", "r²SCAN response to a field in VASP, 4 runs (99 to 102 atoms): 1,517 to 4,054 s each on 16 vCPUs (AMD EPYC, Intel Xeon).", "r²SCAN+rVV10 force constants in VASP, 4 runs (99 to 102 atoms): 1,159 to 2,604 s each on 16 vCPUs (AMD EPYC, Intel Xeon).", "r²SCAN+rVV10 elastic constants in VASP, 6 runs (99 to 102 atoms): 1,693 to 3,395 s each on 16 vCPUs (AMD EPYC).", "HSE06 levels in VASP, 4 runs (99 to 102 atoms): 218 to 445 s each on 16 vCPUs (AMD EPYC).", "r²SCAN optical spectrum in VASP, 4 runs (99 to 102 atoms): 822 to 1,632 s each on 16 vCPUs (AMD EPYC).", "r²SCAN response to a field in VASP (again, by damped steps, as the Born charges had missed their sum rule) (101 atoms): 2,562 s on 16 vCPUs (AMD EPYC)."]}